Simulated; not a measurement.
{"material": "amorphous Sn₀.₉Si₀.₁O₂ on InGaAs₂", "family": "amorphous insulators on silicon, germanium and other cubic channels", "design": {"channel": "InGaAs2", "host": "Sn", "guest": "Si", "share": 0.1, "nitrogen": 0}, "what": "one periodic stack of amorphous Sn₀.₉Si₀.₁O₂ and InGaAs₂(001), with two interfaces", "formula": "Ga24In24Sn45As40O112Si5", "method": "A stack is periodic, with two abrupt interfaces on InGaAs₂(001), and has no native oxide, interlayer, hydrogen or fixed charge. Both of the channel's faces end in Ga and In. The insulator has just enough extra anions to take the electrons of the faces' cut bonds. The channel is an unstrained, ordered cell of eight atoms, and not a random alloy. The insulator was melted and quenched between the faces by the learned potential PET-MAD, with every mass set to 25 u, under restraints that keep the channel whole, its back bonds free of anions, the anions apart and the film unpolarised. Then r²SCAN relaxed it for up to about eight steps at one k-point, with the channel's inner planes held, and lined up the two sides by the potentials at their atoms. The insulator's edges are medians over 6 cells of the glass alone, which PET-MAD quenched and r²SCAN relaxed. They are from PBE0 with 1/ε∞ of exact exchange, in one snapshot of PET-MAD's zero-point and 300 K vibrations. The channel's edges are HSE06's at r²SCAN's lattice, with the valence edge raised as spin–orbit coupling raises r²SCAN's. The code is our DFT code, but for the channel's lattice and spin–orbit shift and the glass's ε∞, which are VASP's.", "check_against_measurements": {"summary": "This method failed its check, against internal photoemission from one group on 12 channels and photoemission from seven groups on silicon. Between channels, a change in the insulator's conduction edge over the channel's valence edge was 0.68 eV off (root mean square), where 0.5 was allowed and predicting no change gives 0.70. A change of insulator was 0.69 eV off for electrons, against 0.64, and 0.87 for holes, against 0.92. Without silica, both were about twice as far off as predicting no change. Against internal photoemission, the conduction edges of insulators other than silica lay 0.5 eV too low on silicon, on average, and 0.5 eV too high on germanium. Barriers for holes were 0.7 eV too high on average, and Al₂O₃'s and HfO₂'s on silicon 0.9 to 2.3 eV too high. Nine of the alloy channels weren't compared, SiGe among them. The channel's gap, which the barrier for electrons subtracts, is unchecked, as are the density, the permittivity and the bonds.", "properties": {}}, "caveats": ["The potential feels no long-range field, and it sets where the ions near the interface end up, and so the interface's dipole. Melting eight pairs again in r²SCAN moved their mean barriers by up to 0.7 eV, and the standard errors leave that out.", "A stack has a gap if r²SCAN gives it over 0.3 eV at its one k-point. The others are averaged in, and the mean is unsound if they are the majority.", "By our own rule, a cell is partly crystallised if its cations' strongest Bragg peak is over half a perfect crystal's. Glassy ones have 0.15 to 0.4 of it, and some lie between.", "The hybrid's gaps of these glasses can miss those of real films by about 2 eV either way. Silica's is 9.9 eV against a measured 8.9 (Afanas'ev and Stesmans, 2000)."], "this_stack": {"electron_barrier_ev": null, "hole_barrier_ev": null, "r2scan_gap_at_one_k_point_ev": 0.068}, "mean_of_all_stacks": {"electron_barrier_ev": null, "hole_barrier_ev": null, "percent_with_a_gap": 10.0}, "partly_crystallised": false, "strongest_bragg_peak_of_the_cations": 0.219, "mean_atom_of_the_channel_faces": {"bonds_to_insulator_anions": 2.375, "bonds_to_insulator_cations": 0.0, "bonds_along_the_face": 0.0, "share_with_under_four_bonds": 0.0}, "largest_force_left_ev_angstrom": 0.121, "quench_ps": 14.7, "structure_from_learned_potential": {"lattice_angstrom": [[11.782, 0.0, 0.0], [0.0, 11.782, 0.0], [0.0, 0.0, 32.425]], "sites_fractional": [["Ga", 0.0096, 0.04, 0.4525], ["In", 0.2542, 0.2527, 0.4483], ["Ga", 0.9966, 0.5218, 0.4636], ["In", 0.2222, 0.7628, 0.4541], ["Ga", 0.4831, 0.9859, 0.4589], ["In", 0.7739, 0.2926, 0.4601], ["Ga", 0.4997, 0.4956, 0.443], ["In", 0.7153, 0.7238, 0.462], ["As", 0.1041, 0.3823, 0.4125], ["As", 0.3882, 0.1211, 0.4063], ["As", 0.1022, 0.8901, 0.4072], ["As", 0.3766, 0.6363, 0.4093], ["As", 0.6223, 0.3696, 0.4032], ["As", 0.8793, 0.1466, 0.4082], ["As", 0.6127, 0.8732, 0.4127], ["As", 0.882, 0.6356, 0.4141], ["Ga", 0.002, 0.2557, 0.3634], ["In", 0.25, 0.0003, 0.363], ["Ga", 0.9967, 0.7531, 0.3646], ["In", 0.2474, 0.5009, 0.3661], ["Ga", 0.5011, 0.2471, 0.362], ["In", 0.7516, 0.0021, 0.3664], ["Ga", 0.4986, 0.7494, 0.3644], ["In", 0.7562, 0.5056, 0.3641], ["As", 0.1151, 0.125, 0.3179], ["As", 0.385, 0.375, 0.3179], ["As", 0.1151, 0.625, 0.3179], ["As", 0.385, 0.875, 0.3179], ["As", 0.6151, 0.125, 0.3179], ["As", 0.885, 0.375, 0.3179], ["As", 0.6151, 0.625, 0.3179], ["As", 0.885, 0.875, 0.3179], ["Ga", 0.0, 0.0, 0.2725], ["In", 0.25, 0.25, 0.2725], ["Ga", 0.0, 0.5, 0.2725], ["In", 0.25, 0.75, 0.2725], ["Ga", 0.5, 0.0, 0.2725], ["In", 0.75, 0.25, 0.2725], ["Ga", 0.5, 0.5, 0.2725], ["In", 0.75, 0.75, 0.2725], ["As", 0.1151, 0.375, 0.2271], ["As", 0.385, 0.125, 0.2271], ["As", 0.1151, 0.875, 0.2271], ["As", 0.385, 0.625, 0.2271], ["As", 0.6151, 0.375, 0.2271], ["As", 0.885, 0.125, 0.2271], ["As", 0.6151, 0.875, 0.2271], ["As", 0.885, 0.625, 0.2271], ["Ga", 0.0, 0.25, 0.1817], ["In", 0.25, 0.0, 0.1817], ["Ga", 0.0, 0.75, 0.1817], ["In", 0.25, 0.5, 0.1817], ["Ga", 0.5, 0.25, 0.1817], ["In", 0.75, 0.0, 0.1817], ["Ga", 0.5, 0.75, 0.1817], ["In", 0.75, 0.5, 0.1817], ["As", 0.1151, 0.125, 0.1363], ["As", 0.385, 0.375, 0.1363], ["As", 0.1151, 0.625, 0.1363], ["As", 0.385, 0.875, 0.1363], ["As", 0.6151, 0.125, 0.1363], ["As", 0.885, 0.375, 0.1363], ["As", 0.6151, 0.625, 0.1363], ["As", 0.885, 0.875, 0.1363], ["Ga", 0.0055, 0.9901, 0.0892], ["In", 0.2484, 0.2525, 0.0921], ["Ga", 0.0048, 0.503, 0.0888], ["In", 0.252, 0.7475, 0.0867], ["Ga", 0.5037, 0.996, 0.0922], ["In", 0.754, 0.2442, 0.0922], ["Ga", 0.506, 0.4996, 0.0899], ["In", 0.7521, 0.7457, 0.0894], ["As", 0.1267, 0.3811, 0.0432], ["As", 0.3787, 0.1167, 0.0516], ["As", 0.108, 0.8604, 0.0396], ["As", 0.3991, 0.6236, 0.0418], ["As", 0.6245, 0.3695, 0.0461], ["As", 0.8877, 0.1193, 0.048], ["As", 0.6169, 0.8751, 0.0474], ["As", 0.883, 0.6171, 0.04], ["Ga", 0.0113, 0.2399, 0.0057], ["In", 0.2371, 0.0099, 0.0032], ["Ga", 0.9665, 0.7466, 0.9861], ["In", 0.2994, 0.4652, 0.9981], ["Ga", 0.5028, 0.2327, 0.0095], ["In", 0.7631, 0.983, 0.0023], ["Ga", 0.498, 0.7669, 0.9942], ["In", 0.791, 0.447, 0.9986], ["Sn", 0.1818, 0.1477, 0.5356], ["O", 0.3235, 0.4546, 0.7938], ["Sn", 0.9996, 0.4375, 0.8145], ["Sn", 0.8371, 0.1901, 0.7524], ["O", 0.4386, 0.1506, 0.9034], ["Si", 0.9497, 0.9927, 0.8143], ["O", 0.5929, 0.7228, 0.6628], ["O", 0.7481, 0.3487, 0.862], ["Sn", 0.5798, 0.06, 0.5459], ["Sn", 0.4009, 0.5753, 0.5712], ["O", 0.1611, 0.4965, 0.8404], ["Sn", 0.1063, 0.2939, 0.7126], ["Sn", 0.4784, 0.8701, 0.8172], ["O", 0.2766, 0.9268, 0.5555], ["Si", 0.4024, 0.6075, 0.9113], ["O", 0.751, 0.423, 0.9372], ["O", 0.482, 0.97, 0.5881], ["O", 0.5025, 0.1214, 0.7273], ["O", 0.5179, 0.207, 0.5652], ["O", 0.9078, 0.9863, 0.4894], ["Sn", 0.533, 0.8366, 0.6248], ["O", 0.2154, 0.2845, 0.9308], ["O", 0.5923, 0.1369, 0.979], ["O", 0.2507, 0.146, 0.5907], ["Sn", 0.8916, 0.078, 0.5401], ["O", 0.6486, 0.4814, 0.6543], ["Si", 0.6574, 0.0779, 0.8277], ["O", 0.3586, 0.8805, 0.4729], ["Sn", 0.3758, 0.123, 0.8479], ["Si", 0.5144, 0.0891, 0.6789], ["O", 0.9167, 0.8843, 0.7846], ["O", 0.6452, 0.3392, 0.5039], ["O", 0.3174, 0.3636, 0.6267], ["O", 0.7124, 0.3067, 0.7359], ["O", 0.3244, 0.311, 0.8564], ["O", 0.9778, 0.2028, 0.9008], ["O", 0.3686, 0.8504, 0.6434], ["O", 0.8397, 0.4478, 0.4862], ["O", 0.865, 0.3447, 0.7912], ["O", 0.754, 0.0221, 0.9395], ["Sn", 0.1603, 0.3677, 0.6048], ["Sn", 0.6491, 0.7444, 0.9054], ["O", 0.9457, 0.6017, 0.8204], ["Sn", 0.8375, 0.4905, 0.6288], ["O", 0.9925, 0.4306, 0.6042], ["O", 0.059, 0.038, 0.5543], ["O", 0.9535, 0.1151, 0.7901], ["O", 0.7437, 0.6829, 0.5275], ["O", 0.7613, 0.7151, 0.7793], ["Sn", 0.5363, 0.5836, 0.6839], ["O", 0.231, 0.8059, 0.9093], ["Sn", 0.375, 0.3228, 0.9183], ["Sn", 0.6468, 0.4661, 0.8882], ["Sn", 0.9352, 0.364, 0.5449], ["O", 0.5284, 0.4812, 0.5533], ["Sn", 0.6856, 0.4998, 0.5229], ["O", 0.901, 0.8845, 0.9732], ["O", 0.9622, 0.6887, 0.7399], ["O", 0.1528, 0.4516, 0.6795], ["O", 0.9285, 0.8686, 0.5701], ["O", 0.6302, 0.5075, 0.8202], ["O", 0.7912, 0.4482, 0.5691], ["O", 0.0603, 0.9765, 0.9093], ["O", 0.4909, 0.3618, 0.7015], ["O", 0.132, 0.1452, 0.739], ["O", 0.1419, 0.705, 0.5865], ["O", 0.0164, 0.5099, 0.5222], ["Sn", 0.3294, 0.431, 0.6813], ["Si", 0.2441, 0.3888, 0.8271], ["Sn", 0.2821, 0.6199, 0.8102], ["O", 0.4043, 0.3252, 0.981], ["Sn", 0.4818, 0.2827, 0.5124], ["Sn", 0.3121, 0.0045, 0.6139], ["O", 0.7117, 0.9568, 0.8178], ["O", 0.9177, 0.3319, 0.9739], ["O", 0.8782, 0.0439, 0.6454], ["O", 0.4079, 0.7173, 0.9422], ["O", 0.983, 0.6564, 0.9408], ["Sn", 0.8018, 0.767, 0.5774], ["O", 0.7388, 0.0331, 0.5571], ["O", 0.0067, 0.7846, 0.8573], ["O", 0.3475, 0.9395, 0.8491], ["O", 0.5288, 0.9195, 0.9087], ["Sn", 0.4273, 0.2559, 0.7513], ["O", 0.5463, 0.9149, 0.5111], ["O", 0.3224, 0.1582, 0.7908], ["Sn", 0.8814, 0.3352, 0.91], ["O", 0.8101, 0.8027, 0.8964], ["O", 0.1457, 0.5979, 0.468], ["O", 0.1205, 0.7816, 0.512], ["O", 0.4266, 0.7044, 0.7925], ["O", 0.524, 0.2977, 0.798], ["O", 0.413, 0.3921, 0.4724], ["Sn", 0.4041, 0.834, 0.531], ["Sn", 0.133, 0.1397, 0.9198], ["O", 0.6677, 0.1272, 0.8731], ["O", 0.2416, 0.4946, 0.5646], ["O", 0.7053, 0.8675, 0.6146], ["O", 0.2834, 0.3129, 0.723], ["O", 0.1302, 0.1241, 0.4759], ["O", 0.0473, 0.4284, 0.7501], ["Sn", 0.0319, 0.7345, 0.7951], ["O", 0.8911, 0.5387, 0.6882], ["Sn", 0.6491, 0.3232, 0.6788], ["O", 0.3986, 0.8927, 0.9887], ["Sn", 0.1462, 0.1388, 0.7985], ["Sn", 0.3648, 0.8886, 0.9284], ["O", 0.5197, 0.0478, 0.8199], ["O", 0.5298, 0.3563, 0.9013], ["O", 0.828, 0.6549, 0.6202], ["Sn", 0.1004, 0.8708, 0.565], ["O", 0.9381, 0.2325, 0.7061], ["Sn", 0.1547, 0.6147, 0.5309], ["O", 0.3507, 0.6238, 0.8667], ["O", 0.4917, 0.7377, 0.5741], ["O", 0.3879, 0.5674, 0.7101], ["Sn", 0.924, 0.2046, 0.6432], ["Sn", 0.1544, 0.8831, 0.8653], ["O", 0.9554, 0.4603, 0.8778], ["Sn", 0.2366, 0.7397, 0.6377], ["O", 0.7787, 0.8225, 0.7054], ["O", 0.7494, 0.6069, 0.886], ["O", 0.154, 0.6271, 0.767], ["O", 0.8021, 0.3281, 0.6481], ["O", 0.5425, 0.5931, 0.9069], ["O", 0.1655, 0.9031, 0.6239], ["O", 0.6424, 0.5864, 0.7334], ["O", 0.2696, 0.0313, 0.9402], ["O", 0.5761, 0.8369, 0.7668], ["O", 0.341, 0.4993, 0.9345], ["O", 0.1047, 0.298, 0.5512], ["Sn", 0.8901, 0.945, 0.9129], ["O", 0.8899, 0.0115, 0.857], ["O", 0.6353, 0.7553, 0.9656], ["Sn", 0.7524, 0.9604, 0.6681], ["O", 0.538, 0.1223, 0.4873], ["O", 0.1317, 0.3066, 0.8134], ["O", 0.1944, 0.7737, 0.8177], ["O", 0.316, 0.2199, 0.5079], ["O", 0.8902, 0.2316, 0.5069], ["O", 0.3607, 0.6094, 0.6304], ["O", 0.6085, 0.5793, 0.4744], ["O", 0.0965, 0.1285, 0.9815], ["O", 0.1381, 0.6983, 0.6821], ["O", 0.7715, 0.0341, 0.7288], ["Sn", 0.745, 0.8866, 0.7641], ["Sn", 0.073, 0.5735, 0.7144], ["Sn", 0.592, 0.0768, 0.9231], ["O", 0.3299, 0.6735, 0.5252], ["O", 0.6147, 0.1696, 0.6584], ["Sn", 0.5995, 0.6583, 0.7921], ["O", 0.5853, 0.7606, 0.8468], ["O", 0.7172, 0.1715, 0.7981], ["O", 0.0906, 0.9753, 0.8156], ["O", 0.3913, 0.0884, 0.6587], ["Sn", 0.8028, 0.6562, 0.7203], ["O", 0.5794, 0.9628, 0.6723], ["Sn", 0.6871, 0.3486, 0.8016], ["O", 0.2031, 0.1109, 0.8598], ["O", 0.9074, 0.2109, 0.5826], ["O", 0.0897, 0.2531, 0.6495], ["Sn", 0.9167, 0.6478, 0.8842]]}, "structure_after_r2scan": {"lattice_angstrom": [[11.782, 0.0, 0.0], [0.0, 11.782, 0.0], [0.0, 0.0, 32.425]], "sites_fractional": [["Ga", 0.0098, 0.0412, 0.4533], ["In", 0.2597, 0.2565, 0.4493], ["Ga", 0.0181, 0.525, 0.4586], ["In", 0.2249, 0.7662, 0.4532], ["Ga", 0.4827, 0.9849, 0.4589], ["In", 0.7672, 0.2906, 0.4605], ["Ga", 0.497, 0.494, 0.4425], ["In", 0.7134, 0.7212, 0.4629], ["As", 0.1094, 0.3797, 0.4115], ["As", 0.388, 0.1211, 0.407], ["As", 0.0997, 0.8911, 0.4076], ["As", 0.3781, 0.6382, 0.4092], ["As", 0.6216, 0.3698, 0.4031], ["As", 0.879, 0.1477, 0.4087], ["As", 0.6139, 0.8719, 0.4135], ["As", 0.8832, 0.6356, 0.4155], ["Ga", 0.0015, 0.2544, 0.363], ["In", 0.2492, 0.0002, 0.3633], ["Ga", 0.9968, 0.7529, 0.3646], ["In", 0.2505, 0.5027, 0.3652], ["Ga", 0.5001, 0.2464, 0.362], ["In", 0.7519, 0.0022, 0.3668], ["Ga", 0.5006, 0.7507, 0.3641], ["In", 0.7574, 0.5061, 0.3644], ["As", 0.1151, 0.125, 0.3179], ["As", 0.385, 0.375, 0.3179], ["As", 0.1151, 0.625, 0.3179], ["As", 0.385, 0.875, 0.3179], ["As", 0.6151, 0.125, 0.3179], ["As", 0.885, 0.375, 0.3179], ["As", 0.6151, 0.625, 0.3179], ["As", 0.885, 0.875, 0.3179], ["Ga", 0.0, 0.0, 0.2725], ["In", 0.25, 0.25, 0.2725], ["Ga", 0.0, 0.5, 0.2725], ["In", 0.25, 0.75, 0.2725], ["Ga", 0.5, 0.0, 0.2725], ["In", 0.75, 0.25, 0.2725], ["Ga", 0.5, 0.5, 0.2725], ["In", 0.75, 0.75, 0.2725], ["As", 0.1151, 0.375, 0.2271], ["As", 0.385, 0.125, 0.2271], ["As", 0.1151, 0.875, 0.2271], ["As", 0.385, 0.625, 0.2271], ["As", 0.6151, 0.375, 0.2271], ["As", 0.885, 0.125, 0.2271], ["As", 0.6151, 0.875, 0.2271], ["As", 0.885, 0.625, 0.2271], ["Ga", 0.0, 0.25, 0.1817], ["In", 0.25, 0.0, 0.1817], ["Ga", 0.0, 0.75, 0.1817], ["In", 0.25, 0.5, 0.1817], ["Ga", 0.5, 0.25, 0.1817], ["In", 0.75, 0.0, 0.1817], ["Ga", 0.5, 0.75, 0.1817], ["In", 0.75, 0.5, 0.1817], ["As", 0.1151, 0.125, 0.1363], ["As", 0.385, 0.375, 0.1363], ["As", 0.1151, 0.625, 0.1363], ["As", 0.385, 0.875, 0.1363], ["As", 0.6151, 0.125, 0.1363], ["As", 0.885, 0.375, 0.1363], ["As", 0.6151, 0.625, 0.1363], ["As", 0.885, 0.875, 0.1363], ["Ga", 0.0036, 0.9908, 0.0894], ["In", 0.2463, 0.2545, 0.0921], ["Ga", 0.0036, 0.5024, 0.0892], ["In", 0.2496, 0.7486, 0.0868], ["Ga", 0.5015, 0.9976, 0.0926], ["In", 0.7505, 0.2474, 0.0923], ["Ga", 0.5039, 0.5001, 0.0904], ["In", 0.7517, 0.7461, 0.0896], ["As", 0.1236, 0.3819, 0.0425], ["As", 0.3758, 0.117, 0.0515], ["As", 0.1028, 0.8593, 0.0392], ["As", 0.3966, 0.6234, 0.0421], ["As", 0.6192, 0.3706, 0.0453], ["As", 0.8839, 0.1203, 0.0482], ["As", 0.6152, 0.8762, 0.0475], ["As", 0.8811, 0.6161, 0.04], ["Ga", 0.0063, 0.2413, 0.0061], ["In", 0.2311, 0.0121, 0.0042], ["Ga", 0.9602, 0.7458, 0.9861], ["In", 0.2958, 0.466, 0.9983], ["Ga", 0.4967, 0.2341, 0.0093], ["In", 0.7595, 0.9863, 0.0025], ["Ga", 0.4946, 0.7677, 0.9966], ["In", 0.7853, 0.4484, 0.9987], ["Sn", 0.1744, 0.1524, 0.5365], ["O", 0.308, 0.4517, 0.7932], ["Sn", 0.9849, 0.4342, 0.8146], ["Sn", 0.823, 0.19, 0.7529], ["O", 0.4258, 0.1471, 0.9031], ["Si", 0.9359, 0.99, 0.8142], ["O", 0.5839, 0.7268, 0.6649], ["O", 0.7343, 0.3463, 0.8614], ["Sn", 0.5757, 0.0592, 0.5466], ["Sn", 0.3971, 0.5737, 0.5724], ["O", 0.1461, 0.4947, 0.8398], ["Sn", 0.0911, 0.2918, 0.7129], ["Sn", 0.464, 0.8671, 0.8159], ["O", 0.274, 0.9198, 0.5569], ["Si", 0.3888, 0.6047, 0.9101], ["O", 0.7398, 0.4195, 0.9373], ["O", 0.4768, 0.9707, 0.5891], ["O", 0.4895, 0.1144, 0.7287], ["O", 0.5142, 0.2051, 0.5669], ["O", 0.9074, 0.987, 0.4902], ["Sn", 0.527, 0.8375, 0.6253], ["O", 0.2043, 0.2785, 0.9298], ["O", 0.5837, 0.1383, 0.9778], ["O", 0.2447, 0.1435, 0.5911], ["Sn", 0.8877, 0.0819, 0.5398], ["O", 0.6258, 0.4806, 0.6533], ["Si", 0.6435, 0.0756, 0.8277], ["O", 0.358, 0.8806, 0.4739], ["Sn", 0.3616, 0.1181, 0.8481], ["Si", 0.5048, 0.0867, 0.6802], ["O", 0.903, 0.881, 0.7847], ["O", 0.6376, 0.3344, 0.5048], ["O", 0.3033, 0.3609, 0.6281], ["O", 0.6986, 0.3078, 0.736], ["O", 0.3108, 0.3093, 0.856], ["O", 0.9669, 0.2, 0.9008], ["O", 0.3619, 0.8474, 0.6438], ["O", 0.826, 0.4439, 0.4905], ["O", 0.8513, 0.342, 0.791], ["O", 0.7421, 0.0184, 0.9389], ["Sn", 0.1475, 0.3726, 0.6058], ["Sn", 0.6338, 0.7419, 0.9043], ["O", 0.9294, 0.5982, 0.8194], ["Sn", 0.8287, 0.4908, 0.6283], ["O", 0.9843, 0.4399, 0.6028], ["O", 0.0538, 0.0386, 0.5551], ["O", 0.9384, 0.1126, 0.7902], ["O", 0.7362, 0.6818, 0.529], ["O", 0.7462, 0.7125, 0.7779], ["Sn", 0.5159, 0.5882, 0.6811], ["O", 0.2185, 0.8019, 0.9084], ["Sn", 0.3631, 0.3195, 0.9181], ["Sn", 0.6347, 0.462, 0.8891], ["Sn", 0.9268, 0.3707, 0.5423], ["O", 0.5182, 0.4747, 0.5524], ["Sn", 0.6781, 0.4957, 0.5229], ["O", 0.8921, 0.8824, 0.9724], ["O", 0.9478, 0.6875, 0.7389], ["O", 0.1409, 0.4505, 0.6797], ["O", 0.9259, 0.8622, 0.5717], ["O", 0.6166, 0.5058, 0.8183], ["O", 0.782, 0.448, 0.5701], ["O", 0.0475, 0.9725, 0.9082], ["O", 0.4741, 0.3496, 0.7017], ["O", 0.1158, 0.1435, 0.7396], ["O", 0.1394, 0.704, 0.5872], ["O", 0.017, 0.5104, 0.518], ["Sn", 0.3175, 0.4252, 0.683], ["Si", 0.2295, 0.3867, 0.8272], ["Sn", 0.2677, 0.6175, 0.8092], ["O", 0.3956, 0.3239, 0.9804], ["Sn", 0.4761, 0.2824, 0.5144], ["Sn", 0.3062, 0.0025, 0.6139], ["O", 0.6993, 0.9556, 0.8171], ["O", 0.9106, 0.3324, 0.9737], ["O", 0.8673, 0.0453, 0.6451], ["O", 0.3948, 0.7128, 0.9412], ["O", 0.9652, 0.655, 0.94], ["Sn", 0.7945, 0.7672, 0.5779], ["O", 0.7357, 0.0324, 0.5563], ["O", 0.9941, 0.7792, 0.8571], ["O", 0.3315, 0.9364, 0.846], ["O", 0.5137, 0.9152, 0.9083], ["Sn", 0.4125, 0.2489, 0.7519], ["O", 0.5455, 0.9125, 0.5127], ["O", 0.3077, 0.1533, 0.7908], ["Sn", 0.8711, 0.332, 0.9108], ["O", 0.7948, 0.8003, 0.8945], ["O", 0.1595, 0.5998, 0.468], ["O", 0.116, 0.7813, 0.5123], ["O", 0.4118, 0.7024, 0.7909], ["O", 0.509, 0.295, 0.7978], ["O", 0.4103, 0.3868, 0.4709], ["Sn", 0.4031, 0.832, 0.5314], ["Sn", 0.1211, 0.1341, 0.9203], ["O", 0.6536, 0.1239, 0.8731], ["O", 0.2355, 0.4974, 0.5666], ["O", 0.6991, 0.8687, 0.6151], ["O", 0.2674, 0.3071, 0.7237], ["O", 0.1303, 0.1258, 0.4767], ["O", 0.0327, 0.4261, 0.7499], ["Sn", 0.016, 0.7311, 0.7948], ["O", 0.8784, 0.5371, 0.6879], ["Sn", 0.6345, 0.3255, 0.6792], ["O", 0.3912, 0.8887, 0.9895], ["Sn", 0.1319, 0.1359, 0.799], ["Sn", 0.3516, 0.8809, 0.9302], ["O", 0.5063, 0.0448, 0.8199], ["O", 0.5173, 0.3514, 0.8998], ["O", 0.8138, 0.6552, 0.6216], ["Sn", 0.0957, 0.8706, 0.5651], ["O", 0.9232, 0.2317, 0.7061], ["Sn", 0.1536, 0.6167, 0.5309], ["O", 0.3364, 0.6216, 0.8654], ["O", 0.4886, 0.7355, 0.5754], ["O", 0.3765, 0.5602, 0.7123], ["Sn", 0.9093, 0.2064, 0.6429], ["Sn", 0.1417, 0.8789, 0.8647], ["O", 0.942, 0.4571, 0.8775], ["Sn", 0.2284, 0.7418, 0.6386], ["O", 0.7708, 0.8235, 0.7051], ["O", 0.7352, 0.6036, 0.8853], ["O", 0.1389, 0.6238, 0.7665], ["O", 0.7886, 0.3309, 0.6487], ["O", 0.5286, 0.5901, 0.9047], ["O", 0.1581, 0.9036, 0.6246], ["O", 0.6257, 0.5869, 0.7312], ["O", 0.2587, 0.0255, 0.94], ["O", 0.5623, 0.8363, 0.7657], ["O", 0.3293, 0.4954, 0.9331], ["O", 0.0958, 0.3008, 0.5523], ["Sn", 0.877, 0.94, 0.9126], ["O", 0.8766, 0.0081, 0.8569], ["O", 0.6243, 0.7504, 0.9643], ["Sn", 0.7436, 0.9619, 0.6688], ["O", 0.5295, 0.1209, 0.4891], ["O", 0.1171, 0.3038, 0.8134], ["O", 0.1791, 0.771, 0.8165], ["O", 0.3095, 0.2286, 0.5111], ["O", 0.8902, 0.2321, 0.5061], ["O", 0.364, 0.6059, 0.6328], ["O", 0.6037, 0.5782, 0.4749], ["O", 0.0871, 0.1261, 0.9816], ["O", 0.1314, 0.6939, 0.6823], ["O", 0.7594, 0.0339, 0.7289], ["Sn", 0.7314, 0.8846, 0.7638], ["Sn", 0.0586, 0.5716, 0.7141], ["Sn", 0.5789, 0.0715, 0.9231], ["O", 0.3286, 0.6722, 0.5266], ["O", 0.6058, 0.1685, 0.6607], ["Sn", 0.5846, 0.6552, 0.7905], ["O", 0.5713, 0.7588, 0.8453], ["O", 0.7017, 0.1703, 0.798], ["O", 0.0769, 0.9727, 0.815], ["O", 0.382, 0.0852, 0.6596], ["Sn", 0.7869, 0.6562, 0.7187], ["O", 0.571, 0.9621, 0.6727], ["Sn", 0.6718, 0.3464, 0.8019], ["O", 0.1895, 0.1079, 0.8597], ["O", 0.8974, 0.2152, 0.5825], ["O", 0.0745, 0.2554, 0.6496], ["Sn", 0.9012, 0.6451, 0.8838]]}, "definitions": "The barrier for holes is the channel's valence edge less the insulator's, and that for electrons is the insulator's conduction edge less the channel's. By our own rule, the glass's valence edge passes over one filled level for every 20 anions, which in oxides usually puts it 0.2 to 0.7 eV under the highest, and with nitrogen can put it further. Its conduction edge passes over up to as many empty levels that are spread over fewer than ten atoms.", "notes_on_the_results": {"why_null": "Most of this design's stacks have no gap, so charge can cross their interfaces and pin the line-up. The mean barriers are left null, as are those of each stack with no gap."}, "run_times": ["r²SCAN and HSE06 on the channel's crystal in our DFT code (8 atoms): 279 s on 16 vCPUs (AMD EPYC).", "melt, quench and vibrations of the glass with PET-MAD, 6 runs (111 atoms): 1,186 to 2,713 s each on 4 vCPUs (AMD EPYC, Intel Xeon).", "r²SCAN relaxation of the glass in our DFT code, 6 runs (111 atoms): 157 to 743 s each on 16 vCPUs (AMD EPYC, Intel Xeon).", "levels of the glass in our DFT code, once with HSE06 and twice with dielectric-dependent PBE0, 6 runs (111 atoms): 330 to 728 s each on 16 vCPUs (AMD EPYC, Intel Xeon).", "melt and quench of the insulator on the channel with PET-MAD, 10 runs (250 atoms): 795 to 1,594 s each on 16 vCPUs (AMD EPYC, Intel Xeon).", "r²SCAN relaxation of the stack in our DFT code, 10 runs (250 atoms): 312 to 698 s each on 16 vCPUs (AMD EPYC, Intel Xeon)."]}